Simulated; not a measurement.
{"formula": "Cs2RbIrO6", "space_group": "Fm-3m", "property": "orbital make-up of the electronic states", "method": {"name": "r²SCAN, with Löwdin's projections of the states", "program": "our DFT code", "known_error": "In our tests on 61 crystals, our DFT code and VASP agreed within 0.05 eV on a centre and 1 point on a share nine times in ten, but another choice of orbitals often changes a share by 10 to 60% of itself, and typically moves a centre by 0.1 eV, or by 0.3 for an early metal's d and 0.7 for a metal's p."}, "notes": ["Our DFT code projects the states on free atoms' orbitals, made orthogonal by Löwdin's method, and our own script averages over energy, so counts and shares are approximate.", "A shell's centre is the mean energy of the middle 80% of its filled states, over all its element's atoms, and its marks are the means around their 10% and 90% points. Its count includes its share of the bonds, so a formally empty shell has one too.", "What a shell has below the lowest energy that is counted, as in the 2s bands of N, O and F, is left out, so its count can be short.", "Energies are from the valence-band top, and states are counted down to −12 eV, or −17 for Cs 5p and Rb 4p. A shell may have gaps between its marks, so its centre is a mean and needn't be a level. Weight in a distant band can pull a mark far out, and the centre too.", "The shares of the highest filled and the lowest empty state are means over any states that are degenerate with them. Those within 0.3 eV can differ, since a flatter band nearby can outweigh that state.", "The rest of the states lies in shells that aren't named, such as most elements' outer s, or in no orbital, as between the atoms. Most metals' empty p shells aren't projected on, so their neighbours' counts and shares take in part of that weight.", "The empty d shell of Cs isn't projected on, so the other atoms' shares take in part of that weight.", "These states are calculated without spin–orbit coupling, which would split Cs 5p, Ir 5d and Rb 4p."], "caution": "The crystal's structure or ground state is in some doubt; see the notes after the results.", "structure": {"cell": {"a": 9.173}, "sites": [["Cs", "8c", 0.25, 0.25, 0.25], ["Rb", "4a", 0, 0, 0], ["Ir", "4b", 0.5, 0.5, 0.5], ["O", "24e", 0.2997, 0, 0]], "relaxed_in": "r²SCAN", "starting_structure": "a calculated one from the Open Quantum Materials Database"}, "values": {"filled_shells": {"Cs 5p": {"electrons_per_atom": 5.9, "centre_eV": -6.56, "lower_mark_eV": -7.0, "upper_mark_eV": -5.7}, "Rb 4p": {"electrons_per_atom": 5.9, "centre_eV": -8.8, "lower_mark_eV": -8.9, "upper_mark_eV": -7.7}, "Ir 5d": {"electrons_per_atom": 5.4, "centre_eV": -6.02, "lower_mark_eV": -6.9, "upper_mark_eV": -5.6}, "O 2p": {"electrons_per_atom": 4.8, "centre_eV": -1.71, "lower_mark_eV": -5.8, "upper_mark_eV": -0.1}}, "shares_within_0.3_eV_of_the_valence_band_top_percent": {"O 2p": 99, "the rest": 1}, "shares_within_0.3_eV_of_the_conduction_band_bottom_percent": {"O 2p": 61, "Ir 5d": 32, "the rest": 7}, "shares_of_the_highest_filled_state_percent": {"O 2p": 100}, "shares_of_the_lowest_empty_state_percent": {"O 2p": 57, "Ir 5d": 33, "the rest": 10}}, "ground_state": {"method": "r²SCAN", "program": "our DFT code", "energy_above_hull_meV_per_atom": 66, "magnetic_order": "none"}, "notes_on_the_results": {"notes": ["The highest energy at which Cs 5p holds most of the states is −6.35 eV, and the next band begins 0.15 eV above that. The highest energy at which Rb 4p holds most of the states is −8.70 eV, and the next band begins 1.40 eV above that.", "The remaining notes are on the crystal's structure and ground state.", "In our tests on compounds of Rh, Ir, Pd, Pt or Au with oxygen or a halogen, so narrow a gap in r²SCAN was typically 45 to 65% narrower than HSE06's, which may itself be too wide."]}, "run_times": {"this_property": ["Our DFT code, r²SCAN single point with density of states (10 atoms, 6×6×6 k-mesh, 11×11×11 k-mesh for the density of states): 10 s on 16 vCPUs (Intel Xeon)."]}}